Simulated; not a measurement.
{"subject": "Segregation of F as an interstitial to the coincidence interface of tetragonal MoSi2(110) with O-terminated α-quartz SiO2(0001)", "series": ["Guests as interstitials at the coincidence interface of tetragonal MoSi2(110) with O-terminated α-quartz SiO2(0001), in which the guest changes", "F as an interstitial at the interfaces of MoSi2 (C11b), in which the other material or the faces that meet changes"], "method": "Plane-wave PAW r²SCAN, at a cutoff of 570 eV, with no spin–orbit coupling, zero-point energy or entropy. The periodic cell has 260 sites and one guest for every 1.59 nm² of the interface, 13.6 Å from its images. Its size is fixed, and its second interface, whose atoms are held, is 11.6 Å away across the MoSi2. The learned potential PET-MAD proposed forms at the interface from 66 starts. r²SCAN relaxed 6 of those forms, mostly the likeliest to be lowest. The perfect crystal, in a cell of 81 sites, was searched likewise. The potential also started the guest on the host's sites, with that atom pushed into a hole or onto the face, and in further holes. Forms that DFT found lower from those are included. Throughout, the perfect crystal included, the guest is an added atom. It may prefer another sort of site, which isn't compared here. A guest beside a vacancy wasn't tried, and a large one may lie lower there. Nor was it tried on the sites of the SiO2 or inside that, where it may lie lower. Relaxations ran to 0.015 eV/Å, looser than the program's default, on 2 k-points with a Gaussian smearing of 0.25 eV. Each energy is a single point on 16 k-points, at a smearing of 0.15 eV, with a search for lower electronic states, extrapolated to no smearing. In those the program solves a few k-points and interpolates to the rest, which isn't its default, and the search's trials take a coarser mesh. The other cells' meshes are about as dense. The other methods are such single points on r²SCAN's lowest structures, scaled to their own volume of MoSi2: PBEsol (510 eV, lengths × 0.9978) and RPBE (510 eV, lengths × 1.0101). Neighbours are an element's atoms up to 1.25 times as far as its nearest. A segregation energy is a form's energy less that of the guest's lowest form in the perfect crystal, so a negative one means that the interface binds it. The perfect crystal's lowest form was also relaxed in r²SCAN in a cell of 432 sites. That changes its lowest energy by -0.17 eV in r²SCAN, -0.16 eV in PBEsol and -0.16 eV in RPBE, and the segregation energies count from there. Whether the guest would dissolve or precipitate isn't tested.", "known_errors": "In our tests on 6 cases at interfaces, twice the area moved the lowest segregation energy by 0.04 eV on average (8% of the mean size, and at most 0.11 eV), and the change in the work of separation by 0.07 eV on average (8% of the mean size, and at most 0.18 eV). Harder searches on other potentials found a form over 0.05 eV lower, in the bulk or at the interface, in none of 20 random cases, and on the faces in 4 of 20. None of those tests had a compound wire or SiO2. An added guest in a conducting compound has many forms. In MoSi2 and WSi2 a defect's energy can converge slowly with the cell's size. So a weak binding's sign may differ at a lower coverage. ", "lab_check": "Too few measurements could be compared to pass or fail our segregation energies at interfaces. Against the only one, a loosely measured enthalpy at Al's interface with Al₂O₃, r²SCAN bound the guest too weakly, by 57% of the measured size.", "clean_interface": {"method": "r²SCAN", "surface_cells_of_wire_and_partner": [9, 7], "angle_between_their_shortest_lattice_vectors_deg": 19.0, "wire_strain_percent": 0, "partner_principal_strains_percent": [4.4, 4.0], "wire_thickness_A": 11.6, "partner_thickness_A": 11.3, "wire_atoms_in_a_full_layer": 27, "wire_atoms_added_at_the_interface": 6, "wires_outer_layers": [{"atoms": 6, "spacing_from_the_partners_first_layer_A": 0.84}, {"atoms": 27, "spacing_from_the_partners_first_layer_A": 2.99}], "pairs_across_the_interface": {"Mo-O": {"shortest_A": 1.95, "within_2.64_A": {"pairs_per_nm2": 2.5, "mean_A": 2.26}}, "Mo-Si": {"shortest_A": 3.43}, "Si-O": {"shortest_A": 1.62, "within_2.12_A": {"pairs_per_nm2": 7.5, "mean_A": 1.64}}, "Si-Si": {"shortest_A": 2.95}}, "work_of_separation_J_m2": 5.44, "parted_face": "The faces keep the interface's own arrangement or number of atoms, so they aren't both perfect.", "work_of_adhesion_against_a_perfect_face_J_m2": 4.83, "work_of_parting_one_layer_within_the_wire_J_m2": 3.98, "bonds_that_the_partners_bare_face_formed_A": {"O-O": [1.45, 1.6, 1.61, 1.61, 1.61, 1.62]}, "partner": "Every layer of it has distorted, by 0.36 to 0.96 Å.", "found_by": "learned potentials' searches over translations and the number of the wire's formula units, with the lowest forms relaxed in r²SCAN. The orientation and termination were chosen, and the interface was kept sharp.", "antisites": "The clean interface already has Mo on a site of the crystal's Si (1.3 Å from the plane). Sites here are named by their atoms in the clean cell. So a guest or vacancy in such an atom's place is really on the other sublattice, and its binding includes that antisite's removal, while the other element in its place restores the crystal's order."}, "in_the_perfect_crystal": [{"form": "interstitial", "r²SCAN": {"nearest_site_of_the_clean_cell_A": 0.96, "guest_to_neighbours_A": {"Si": [1.57], "Mo": [1.97]}, "guest_Voronoi_volume_A3": 10.6, "largest_move_of_the_host_A": 0.62, "guest_Bader_charge_e": -0.98}}, {"form": "interstitial", "r²SCAN": {"nearest_site_of_the_clean_cell_A": 1.03, "guest_to_neighbours_A": {"Si": [1.68], "Mo": [2.13, 2.13]}, "guest_Voronoi_volume_A3": 10.2, "largest_move_of_the_host_A": 0.65, "guest_Bader_charge_e": -0.97, "above_the_lowest_eV": 0.08}}], "at_the_interface": [{"form": "interstitial, 1.0 Å from the plane, towards the SiO2", "such_places_per_nm2": 0.63, "r²SCAN": {"nearest_site_of_the_clean_cell_A": 2.01, "guest_to_neighbours_A": {"Si": [1.64]}, "guest_Voronoi_volume_A3": 16.4, "largest_move_of_the_host_A": 0.39, "guest_Bader_charge_e": -0.91, "segregation_energy_eV": -6.72}}, {"form": "interstitial, 1.3 Å from the plane, towards the SiO2", "such_places_per_nm2": 0.63, "r²SCAN": {"nearest_site_of_the_clean_cell_A": 1.88, "guest_to_neighbours_A": {"Si": [1.61]}, "guest_Voronoi_volume_A3": 16.5, "largest_move_of_the_host_A": 0.28, "guest_Bader_charge_e": -0.9, "segregation_energy_eV": -6.63}}, {"form": "interstitial, 1.0 Å from the plane, towards the SiO2", "such_places_per_nm2": 0.63, "r²SCAN": {"nearest_site_of_the_clean_cell_A": 2.05, "guest_to_neighbours_A": {"Si": [1.64]}, "guest_Voronoi_volume_A3": 16.2, "largest_move_of_the_host_A": 0.41, "guest_Bader_charge_e": -0.91, "segregation_energy_eV": -6.59}}, {"form": "interstitial, 1.2 Å from the plane, towards the SiO2", "such_places_per_nm2": 0.63, "r²SCAN": {"nearest_site_of_the_clean_cell_A": 1.86, "guest_to_neighbours_A": {"Si": [1.62]}, "guest_Voronoi_volume_A3": 16.5, "largest_move_of_the_host_A": 0.43, "guest_Bader_charge_e": -0.91, "segregation_energy_eV": -6.45}}, {"form": "interstitial, 0.7 Å from the plane, towards the SiO2", "such_places_per_nm2": 0.63, "r²SCAN": {"nearest_site_of_the_clean_cell_A": 1.96, "guest_to_neighbours_A": {"Si": [1.64]}, "guest_Voronoi_volume_A3": 17.6, "largest_move_of_the_host_A": 0.32, "guest_Bader_charge_e": -0.9, "segregation_energy_eV": -6.44}}, {"form": "interstitial, 1.5 Å from the plane, towards the SiO2", "such_places_per_nm2": 0.63, "r²SCAN": {"nearest_site_of_the_clean_cell_A": 1.76, "guest_to_neighbours_A": {"Si": [1.6]}, "guest_Voronoi_volume_A3": 14.9, "largest_move_of_the_host_A": 0.54, "guest_Bader_charge_e": -0.91, "segregation_energy_eV": -6.34}}], "lowest_form": {"segregation_energy_eV": {"r²SCAN": -6.72, "PBEsol": -6.64, "RPBE": -6.46}, "agreement": "The methods agree on the sign. In r²SCAN, PBEsol and RPBE the interface binds the guest. They span 0.26 eV, or 4% of the largest."}, "cohesion": {"method": "The cell is parted between its two materials by 13 Å of vacuum, with a dipole correction, and relaxed. The change in the work of separation is the guest's energy on the faces less that in its lowest form at the interface (Rice and Wang's measure), so a positive one strengthens it and a negative one embrittles it. This is ideal brittle parting, with no plasticity, and it matters only as far as the guest gathers there. r²SCAN relaxed 5 of the potential's forms on the faces. The two materials stay joined at the cell's second interface.", "lab_check": "This sort missed its lab check, of the sign of a guest's effect on adhesion. With the guest in the lowest form that counted on either face, r²SCAN (in some cases r²SCAN+rVV10) had the right sign in 12 of 13 cases where it lowers a measured adhesion, and in 6 of 11 where it raises one (3 of 11 before we found values on oxides' faces unsound, and stopped counting them). With the guest kept on the wire's face those were 9 of 13 and 9 of 11. Most of the measurements are loose, and a bare face can be far more reactive than a real one.", "doubts": ["The bare oxygen-rich face is far more reactive than a real one, and the lowest way of pairing its oxygens wasn't searched for.", "Some of these results are doubtful; see the notes after them."], "with_the_guest_on_the_face_of_the_wire": {"form": "added, 1.6 Å beyond the outermost plane of the face of MoSi2, with an atom of Si pushed out of its site", "r²SCAN": {"site_without_the_guest": {"neighbours": "2 Si at a mean 2.45 Å and 2 Mo at a mean 2.84 Å"}, "guest_to_the_pushed_atom_A": 4.17, "guest_off_that_site_A": 3.06, "guest_to_neighbours_A": {"Mo": [1.87]}, "largest_move_of_the_host_but_for_the_pushed_atom_A": 3.39, "guest_Bader_charge_e": -0.65, "change_in_work_function_eV": 0.18, "segregation_energy_eV": -6.72}, "change_in_work_of_separation_eV_per_guest": {"r²SCAN": 0.01, "PBEsol": -0.22, "RPBE": -0.34}, "at_this_coverage": {"r²SCAN": {"J_m2": 0.0, "percent_of_the_clean_work": 0.0}}, "agreement": "In PBEsol and RPBE it lowers the work of this parting, which may not be the easiest. In r²SCAN the value is within 0.05 eV of zero. They span 0.35 eV, or 103% of the largest."}, "with_the_guest_on_the_face_of_the_other_material": "No value is given. That parting may be the easier one.", "notes_on_the_results": {"doubts": ["In a form that counts on the faces, the pushed Si atom lies 4.2 Å from the guest. So they're nearly two separate defects, which may gain more by parting further than was allowed.", "The host's moves on the faces count from a stored cell, which moves by up to 0.2 Å with no guest.", "In r²SCAN, PBEsol and RPBE, on the faces, the cell without the guest is magnetic, and the guest can change its moments.", "The clean MoSi2 parts more easily within itself, so this isn't where the joint would break, and its own atoms may also gain by staying on the other face.", "So its faces are metastable, and the value of a guest that disturbs them is unsure by up to about 2.0 eV."]}}, "structure": {"about": "The lowest form at the interface, relaxed in r²SCAN, in Å, from the guest outwards. The interface is normal to z.", "cell": [[13.552, 0.0, 0.0], [6.744, 11.755, 0.0], [-0.234, 0.089, 22.927]], "atoms": "F 0.00 0.00 0.00; Si 0.79 1.37 -0.45; O -0.36 2.49 0.02; O 1.99 1.42 0.68; O -1.21 -0.46 2.39; Si -0.67 -0.27 -2.73; O -1.21 -2.46 0.71; Si -2.13 -1.34 1.42; O 1.56 -0.51 2.40; O -2.90 -0.33 0.43; Si -0.24 -2.98 -0.47; Si 2.69 0.19 1.47; Si 0.18 -0.40 3.22; Mo 1.61 1.11 -2.81; O 3.26 -0.98 0.50; Si 1.66 -1.46 -2.69; Si -3.58 0.77 -0.53; Si -0.63 2.38 -2.79; O 1.05 -3.60 0.31; Si -1.27 3.53 0.85; O -2.30 2.73 1.82; Mo -0.57 -2.89 -2.81; O 0.15 1.00 4.00; Mo -2.93 1.03 -2.81; Si -2.79 -1.59 -2.72; O -3.30 -2.16 2.16; O 0.15 -1.69 4.17; Si 4.11 -1.89 -0.52; O 3.94 0.78 2.29; Si 3.87 -0.15 -2.71; O -0.25 4.50 1.64; Si 1.60 3.67 -2.73; O -2.26 4.41 -0.13; Si 0.53 0.42 -4.96; O 1.23 3.42 3.54; O -4.94 1.22 0.26; Si 1.80 -4.57 1.37; O 2.74 -3.66 2.32; Si 1.66 -4.16 -2.76; Si 0.79 2.32 4.66; Si -2.85 3.57 -2.81; Mo -1.73 -0.91 -5.01; Si 4.00 2.40 -2.73; Si 1.12 4.67 2.50; Si -3.54 2.98 2.86; Si 0.54 -2.20 -4.98; Mo 3.91 -2.79 -2.76; O 2.44 4.75 1.54; O -3.47 1.81 3.97; Si -1.75 1.70 -5.03; O -1.07 -4.09 3.66; Si -0.53 -3.03 4.77; Si -2.80 -4.19 -2.78; Mo -0.64 4.98 -2.84; Mo 2.79 -0.89 -4.99; Si -5.15 -0.30 -2.68; O 0.67 -5.38 2.18; Si -4.69 -1.93 2.94; Mo 0.52 3.03 -5.01; Si 2.79 1.73 -4.99; O -4.58 -0.59 3.81; O 5.72 -1.82 0.04; O -3.78 -4.77 0.25; O 2.15 1.88 5.44; O 4.04 -2.22 4.08; O -4.97 3.00 2.09; Si -0.48 -5.56 -2.71; Si 5.33 1.13 3.01; Si -0.78 -5.49 2.90; Si -4.89 -3.88 -0.53; Si 4.13 -3.53 3.14; Si -4.01 0.54 4.81; O 2.78 -5.64 0.64; Si -3.72 5.09 -0.58; Si -5.19 2.38 -2.78; O -0.36 2.91 5.64; Si -1.72 -3.52 -5.02; O -1.95 -5.79 1.84; O -2.82 -0.07 5.73; Si -4.01 0.39 -4.97; Mo -5.08 -2.91 -2.73; O -1.80 -2.54 5.66; O 4.27 4.82 -0.52; O -5.97 -1.75 1.94; O -3.33 4.43 3.52; Si 3.64 5.57 0.76; Si 2.80 -3.49 -5.01; O 0.67 -3.70 5.59; Si -3.98 -2.23 -4.97; Si -1.73 4.34 -5.00; O 5.13 2.55 3.76; Mo 6.17 1.05 -2.80; Mo 3.95 4.98 -2.67; O 3.74 -0.31 5.85; O 5.64 -0.07 4.06; Mo 0.55 -4.83 -4.99; O 6.57 1.26 1.97; O -4.93 -3.23 3.82; Si 4.84 -1.13 4.99; Si -2.18 -1.28 6.61; Mo -4.01 3.02 -5.00; Si 5.06 0.42 -4.95; Si 2.82 0.86 6.51; Si 2.79 4.33 -4.95; Si -0.59 -0.25 -7.24; O -6.18 -3.91 0.50; Mo 6.16 3.63 -1.65; Si 5.09 -2.17 -4.91; O 6.70 3.14 0.15; O -0.81 -0.82 7.32; Mo 1.66 1.06 -7.23; O 1.61 0.21 7.34; Si 0.51 5.63 -4.98; Si 1.68 -1.54 -7.27; Si -7.03 -2.71 1.18; Si -0.59 2.37 -7.27; Mo 5.03 3.05 -5.00; Si -1.23 3.88 6.59; Mo -0.59 -2.86 -7.25; O -5.28 1.01 5.70; O -2.02 4.98 5.72; Si -3.07 5.55 4.64; Mo -7.39 -1.50 -2.25; Mo -2.88 1.08 -7.26; Si -2.85 -1.55 -7.26; Si 7.59 2.17 1.10; Si -5.07 -5.53 -2.73; Mo -3.97 -4.84 -4.98; Mo -6.25 -0.92 -4.97; Si 1.65 -4.75 6.32; O 4.22 4.23 5.55; O 2.31 -5.81 5.29; Si 5.54 3.75 4.75; Si 3.91 -0.26 -7.25; Si 0.47 -0.47 8.25; Si 1.66 3.67 -7.24; O -3.89 -5.26 5.08; Si -5.26 -4.67 4.46; O -2.34 3.08 7.47; O 2.86 -3.94 7.01; Si 1.66 -4.17 -7.28; O -3.28 -1.73 7.71; O 3.79 1.74 7.48; Si 3.94 2.38 -7.26; Si -2.89 3.67 -7.27; Mo 3.93 -2.86 -7.22; Si -6.23 -3.51 -4.96; O -5.79 -5.71 3.34; Mo -0.62 4.98 -7.24; O 6.09 5.03 3.94; Si -5.11 -0.27 -7.21; O -0.18 4.63 7.54; Si -2.86 -4.18 -7.28; O -1.95 -5.31 6.84; Si -7.39 -4.16 -2.72; Si 7.27 1.73 -4.98; Si 5.03 5.61 -4.93; Si 3.57 5.58 6.19; O -8.17 -3.33 2.13; Si -0.58 -5.47 -7.25; Si -5.11 2.38 -7.24; O 0.71 -5.55 7.34; O 2.44 5.18 7.26; O 1.10 -1.72 9.07; Mo -5.10 -2.87 -7.23; O 6.70 3.19 5.74; O -0.05 0.54 9.42; O -5.01 2.79 7.56; O -6.42 -4.39 5.55; Si -3.63 2.75 8.41; Mo 6.18 1.06 -7.22; Si 0.55 0.39 -9.56; Mo 3.91 4.98 -7.26; Mo -1.74 -0.89 -9.44; Si 1.23 4.92 8.28; Si -0.79 -5.62 7.92; O -5.66 -2.82 7.45; Si 7.28 4.32 -4.93; O -7.61 -1.94 5.87; Si 0.54 -2.18 -9.55; Si -1.75 1.68 -9.52; O 6.37 1.18 7.44; O -3.41 1.36 9.18; Si 5.08 1.39 8.38; Mo 2.80 -0.90 -9.46; Si -4.54 -2.32 8.49; Si 4.00 -3.97 8.17; Mo 0.51 3.01 -9.45; Si 2.76 1.67 -9.45; O 1.65 3.68 9.23; Si -6.96 -3.26 6.58; Si 7.47 2.06 6.61; Si 6.16 3.68 -7.24; Mo 8.53 4.94 -2.67; Si -1.70 -3.50 -9.52; O 3.86 -2.71 9.15; O -0.93 -4.63 9.20; Si -3.97 0.40 -9.57; Si -5.08 -5.47 -7.27; Si -7.36 -1.55 -7.22; O 4.71 0.16 9.39; Si 2.83 -3.49 -9.54; Si -4.01 -2.22 -9.52; Si -1.73 4.35 -9.50; Mo 0.55 -4.79 -9.50; Mo -3.98 3.01 -9.58; Si 5.03 0.40 -9.57; Si 2.80 4.33 -9.55; Si 5.01 -2.21 -9.44; O -4.04 -3.50 9.55; Si 1.45 -1.57 10.75; Mo -8.50 -4.81 -4.99; O -5.32 -1.27 9.51; Si -0.84 -0.08 10.94; O -3.84 3.87 9.60; Si 0.52 5.60 -9.53; O -9.17 -4.87 3.98; Si -7.37 -4.17 -7.25; Mo 5.06 2.99 -9.48; O 5.77 4.62 8.44; O 5.55 2.48 9.54; Si -9.57 -5.39 -2.72; Mo -6.23 -0.91 -9.45; Mo 1.39 1.12 11.24; Mo -3.97 -4.81 -9.53; Si 3.60 -0.13 10.80; Mo -3.07 1.09 11.10; Si 1.38 3.69 10.91; Si -0.81 2.49 11.31; Mo -0.85 -2.70 11.28; O -8.09 -3.96 7.48; Si -2.98 -1.41 11.33; Si -6.21 -3.52 -9.48; Si 7.29 1.59 -9.39; Si 1.46 -4.07 11.25; Si -0.82 -5.23 10.84; Mo 3.76 -2.73 11.14; Si -3.07 -4.07 10.99; Si 9.54 5.62 -4.94; Si 3.54 2.47 11.38; Mo 8.42 4.97 -7.27; Si -5.40 -0.15 10.93; Si -3.07 3.92 11.13; Si 5.03 5.62 -9.60; O -5.78 -5.57 9.28; Si 5.74 4.13 10.03; Mo -0.84 5.05 11.29; Mo 5.92 1.03 11.19; Mo -5.38 -2.75 11.21; Si 7.27 4.43 -9.53; Mo 3.66 5.06 11.21; Si -9.62 -5.46 -7.23; Si -5.38 -5.49 10.96; Mo -8.49 -4.80 -9.45; Si -7.62 -1.47 11.43; Si 7.78 2.74 -11.36; Si -7.56 -4.17 11.32; O -9.72 -5.34 9.03; Si 9.53 5.65 -9.56; Mo 8.15 5.13 11.17; Si -9.79 -5.34 10.72"}, "run_times": ["relaxations with the learned potential PET-MAD, which propose the guest's sites, 4 runs (81 to 260 atoms): 161 to 2,200 s each on 16 vCPUs (AMD EPYC).", "r²SCAN relaxation, 24 runs (81 to 82 atoms): 83 to 227 s each on 8 vCPUs (AMD EPYC).", "r²SCAN single point, with a search for lower electronic states, in the DFT code, 5 runs (81 to 82 atoms): 350 to 1,269 s each on 8 vCPUs (AMD EPYC, Intel Xeon).", "PBEsol stresses of the perfect crystal, for its lattice, in the DFT code (3 atoms): 20 s on 16 vCPUs (AMD EPYC).", "PBEsol single point, with a search for lower electronic states, in the DFT code, 4 runs (81 to 82 atoms): 134 to 253 s each on 8 vCPUs (AMD EPYC).", "RPBE stresses of the perfect crystal, for its lattice, in the DFT code (3 atoms): 19 s on 16 vCPUs (AMD EPYC).", "RPBE single point, with a search for lower electronic states, in the DFT code, 4 runs (81 to 82 atoms): 151 to 245 s each on 8 vCPUs (AMD EPYC).", "r²SCAN relaxation, 9 runs (260 to 261 atoms): 299 to 619 s each on 16 vCPUs (AMD EPYC, AMD EPYC 9755, Intel Xeon, Intel Xeon 6975P-C).", "r²SCAN single point, with a search for lower electronic states, in the DFT code (260 atoms): 1,021 s on 32 vCPUs (AMD EPYC).", "r²SCAN single point, with a search for lower electronic states, in the DFT code, 11 runs (260 to 433 atoms): 63 to 353 s each on one H100.", "PBEsol single point, with a search for lower electronic states, in the DFT code, 2 runs (260 to 261 atoms): 501 to 645 s each on 32 vCPUs (AMD EPYC, Intel Xeon).", "RPBE single point, with a search for lower electronic states, in the DFT code, 2 runs (260 to 261 atoms): 582 to 1,469 s each on 32 vCPUs (Intel Xeon).", "r²SCAN relaxation, 5 runs (260 to 261 atoms): 906 to 2,653 s each on 32 vCPUs (AMD EPYC, Intel Xeon).", "r²SCAN relaxation, 6 runs (260 to 433 atoms): 38 to 73 s each on one H100.", "PBEsol single point, with a search for lower electronic states, in the DFT code, 5 runs (260 to 433 atoms): 28 to 92 s each on one H100.", "RPBE single point, with a search for lower electronic states, in the DFT code, 5 runs (260 to 433 atoms): 26 to 113 s each on one H100.", "rev-vdW-DF2 stresses of the perfect crystal, for its lattice, in the DFT code (3 atoms): 36 s on 16 vCPUs (Intel Xeon).", "rev-vdW-DF2 single point, with a search for lower electronic states, in the DFT code, 2 runs (81 to 82 atoms): 183 to 249 s each on 8 vCPUs (AMD EPYC, Intel Xeon).", "rev-vdW-DF2 single point, with a search for lower electronic states, in the DFT code, 2 runs (432 to 433 atoms): 29 to 45 s each on one H100."]}